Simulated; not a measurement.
{"formula": "Pt3Cd", "space_group": "Cmmm", "property": "optical response and colour of a metal", "method": {"name": "r²SCAN", "program": "dft", "known_error": "In our tests on 21 metals, its reflectance near 633 nm missed the measured one by 4 percentage points in the median, but by 19 to 28 in copper, TiN and AuAl₂, and in an earlier test by 38 in VN."}, "notes": ["The spectrum is that of independent particles, without local fields or spin–orbit coupling. The free electrons' damping isn't calculated, but taken as 0.1 eV. The transitions between bands are smeared by 0.1 eV, and their lifetimes, which would smooth peaks and dips, are left out.", "A reflectance is a flat surface's at normal incidence, and the colour is that of its mirror reflection in daylight. They and ε are means over polarisations. The film is free-standing and has that mean ε, and the sunlight is AM1.5G. The sphere is far smaller than the wavelength, and a value for a range is a mean over photon energy.", "The lowest plasmon is taken as the first energy at which ε₁ rises through zero with an ε₂ under 2, or under 5 if that zero is sharp. The strongest peak of energy loss can lie far higher. Over 8 eV ε₁ often grazes zero, so the plasmon can be many eV wide, and another zero could have counted. Its energy hasn't been tested against measurement."], "caution": "The crystal's structure or ground state is in some doubt; see the notes after the results.", "values": {"unscreened_plasma_energy_of_free_electrons_eV": 6.7, "least_unscreened_plasma_energy_over_polarisations_eV": 5.91, "polarisation_of_plasmon_and_onset": "along c", "lowest_plasmon_eV": 22.24, "interband_onset_eV": null, "reflectance_percent": {"450 nm": 59, "550 nm": 66, "633 nm": 68, "650 nm": 69}, "permittivity_at_633_nm": {"ε1": -12, "ε2": 19}, "interband_ε2": {"0.5 eV": 82, "0.75 eV": 53, "1 eV": 37, "1.25 eV": 26, "1.5 eV": 20, "2 eV": 18, "3 eV": 10, "5 eV": 5.2}, "plasmonic_quality_−ε1/ε2_at_633_nm": 0.6, "colour_CIELAB": {"L*": 85, "a*": 0, "b*": 6, "C*": 6}, "sunlight_absorbed_by_an_opaque_piece_percent": 28, "daylight_through_a_10_nm_film_percent": 25, "width_of_hyperbolic_range_eV": 0.0, "absorption_of_a_small_sphere_in_water_um2_per_um3": {"400 to 700 nm": 18, "700 to 1350 nm": 3.4}, "mean_interband_ε2_from_800_to_2500_nm": 40}, "structure": {"cell": {"a": 5.767, "b": 7.823, "c": 2.838}, "sites": [["Pt", "2a", 0, 0, 0], ["Pt", "4f", 0.25, 0.25, 0.5], ["Cd", "2b", 0.5, 0, 0]], "relaxed_in": "r²SCAN", "starting_structure": "a calculated one from the Materials Project"}, "ground_state": {"method": "r²SCAN", "program": "dft", "energy_above_hull_meV_per_atom": 0, "magnetic_order": "none"}, "notes_on_the_results": {"notes": ["The free electrons' plasma energy is 6.70 eV (5.9 along a, 6.2 along b and 7.8 along c). The plasmon is given for light polarised along c, where the crystal conducts best. That polarisation's ε₁ first rises through zero at 4.94 eV, but with an ε₂ of 5.1 that is too damped to count as a plasmon. The lowest zero that is sharp, or has little loss, is the plasmon at 22.24 eV.", "For light polarised along c, the ε₂ of the transitions between bands is already over 1 at 0.3 eV, the lowest energy that is looked at, so no onset is given. A clear window, in which it stays under 1 just above the plasmon, is looked for only where the plasmon lies under 5 eV.", "At 633 nm, depending on the polarisation, it reflects 65% along a, 67% along b and 74% along c, a contrast of 9 points.", "The absorption of a small sphere of it in water has no strong, clear peak between 0.5 and 5 eV, but rises to 74 μm² per μm³ by 5 eV. The sphere's plasmon needs ε₁ near −3.5 and a small ε₂.", "From 6.58 eV to 7.23 eV, ε₁ is negative for one polarisation and positive for another, and that is the widest of several such stretches. But to count as hyperbolic it has to be larger in size than ε₂ in both, and no such range is 0.05 eV wide. Within that stretch it comes nearest at 6.84 eV, where ε is 0.24 + 5.1i along a, −0.04 + 5.5i along b and −0.46 + 5.7i along c.", "The remaining notes are on the crystal's structure and ground state.", "Only estimates put some other structures of this formula higher, so one may still be lower. They rest partly on a stored DFT result in the DFT code's r²SCAN, and partly on a structure that a learned potential relaxed, and DFT didn't."]}, "run_times": {"this_property": ["r²SCAN single point with independent-particle optics (4 atoms, 960 k-points, 35 empty bands): 8.4 min on 4 vCPUs (AMD EPYC)."]}}